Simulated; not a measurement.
{"formula": "LaYTeO6", "space_group": "P-31c", "property": "spin–orbit splittings at the band edges", "method": {"name": "r²SCAN with spin–orbit coupling", "program": "dft", "known_error": "In our tests on 11 semiconductors with no atom heavier than tellurium, r²SCAN's split-off energies were typically 5% under the measured ones (in Carrier and Wei, arXiv:cond-mat/0403409), while its gaps are usually too narrow, and its spin splittings have had only one test against measurement (Sakano et al., arXiv:1205.3005)."}, "notes": ["The bands, and so the gap, were made self-consistent with spin–orbit coupling, with no atom moved.", "The crystal has an inversion, which with time reversal keeps every level twofold, so no band's spins are split.", "The remaining notes are on the crystal's structure and ground state.", "The gap in r²SCAN is typically 20 to 30% too narrow, by our tests."], "structure": {"cell": {"a": 5.582, "c": 9.959}, "sites": [["La", "2b", 0, 0, 0], ["Y", "2c", "1/3", "2/3", 0.25], ["Te", "2d", "2/3", "1/3", 0.25], ["O", "12i", 0.0439, 0.3835, 0.6406]], "relaxed_in": "r²SCAN", "starting_structure": "a calculated one from the Alexandria database"}, "values": {"r²SCAN_gap_without_the_coupling_eV": 4.06, "r²SCAN_gap_with_the_coupling_eV": 4.07, "valence_top_at": "M", "conduction_bottom_at": "M", "valence_spin_splitting_meV": 0, "valence_spin_splitting_coefficient_α_eV_Å": 0, "conduction_spin_splitting_meV": 0, "conduction_spin_splitting_coefficient_α_eV_Å": 0}, "ground_state": {"method": "r²SCAN", "program": "dft", "energy_above_hull_meV_per_atom": 81, "magnetic_order": "none"}, "notes_on_the_results": {"notes": ["Without the coupling, neither edge is a threefold level that lies clear of the other bands, so no split-off energy is given."]}, "run_times": {"this_property": ["r²SCAN+SOC single point with band energies (18 atoms, 48 k-points, with a search for the band edges over many further k-points): 11 s on 16 vCPUs (AMD EPYC)."]}}